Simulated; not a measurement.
{"formula": "MoTe2O7", "space_group": "P2_1/c", "property": "spin–orbit splittings at the band edges", "method": {"name": "r²SCAN with spin–orbit coupling", "program": "dft", "known_error": "In our tests on 11 semiconductors with no atom heavier than tellurium, r²SCAN's split-off energies were typically 5% under the measured ones (in Carrier and Wei, arXiv:cond-mat/0403409), while its gaps are usually too narrow, and its spin splittings have had only one test against measurement (Sakano et al., arXiv:1205.3005)."}, "notes": ["The bands, and so the gap, were made self-consistent with spin–orbit coupling, with no atom moved.", "The crystal has an inversion, which with time reversal keeps every level twofold, so no band's spins are split.", "Coordinates of k are in the reciprocal axes of the conventional cell.", "The remaining notes are on the crystal's structure and ground state.", "In a wide-gap oxide of Ti, V, Nb, Ta, Mo or W, the gap in r²SCAN is typically 0 to 15% below the measured edge of absorption, by our tests."], "structure": {"cell": {"a": 4.32, "b": 8.768, "c": 15.916, "beta": 95.76}, "sites": [["Mo", "4e", 0.1236, 0.1348, 0.0679], ["Te", "4e", 0.1597, 0.5379, 0.7747], ["Te", "4e", 0.3007, 0.7008, 0.1096], ["O", "4e", 0.0302, 0.6053, 0.55], ["O", "4e", 0.0333, 0.1742, 0.5635], ["O", "4e", 0.0604, 0.1016, 0.1845], ["O", "4e", 0.0939, 0.1461, 0.356], ["O", "4e", 0.4212, 0.6579, 0.6945], ["O", "4e", 0.4267, 0.5256, 0.1898], ["O", "4e", 0.4808, 0.6267, 0.4322]], "relaxed_in": "r²SCAN", "starting_structure": "a measured one from the Crystallography Open Database"}, "values": {"r²SCAN_gap_without_the_coupling_eV": 3.16, "r²SCAN_gap_with_the_coupling_eV": 3.14, "valence_top_at": "near k = (0, 0.17, 0)", "conduction_bottom_at": "near k = (0.37, 0, 0.08)", "valence_spin_splitting_meV": 0, "valence_spin_splitting_coefficient_α_eV_Å": 0, "conduction_spin_splitting_meV": 0, "conduction_spin_splitting_coefficient_α_eV_Å": 0}, "ground_state": {"method": "r²SCAN", "program": "dft", "energy_above_hull_meV_per_atom": 0, "magnetic_order": "none"}, "notes_on_the_results": {"notes": ["Without the coupling, neither edge is a threefold level that lies clear of the other bands, so no split-off energy is given."]}, "run_times": {"this_property": ["r²SCAN+SOC single point with band energies (40 atoms, 16 k-points, with a search for the band edges over many further k-points): 36 s on 16 vCPUs (AMD EPYC)."]}}